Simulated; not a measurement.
{"subject": "A step of wet etching: the Sn–O bond of Sn(CH₃)₂(OH)–OSn(OH)₂CH₃, attacked in water by H₃O⁺ (hydrolysis), with 3 further water molecules", "context": "The cluster is a free molecule that stands for one site of a tin-oxo resist, with no lattice to hold it. A metal starts with at most four neighbours here, fewer than it has in many solids, and so may react far more easily than its film. Its levels include its uptake of water, which is taken to be fast, so they aren't like for like with a nonmetal's. It can take up only the case's own few waters, which it shares with any second metal, so it may still have too few. The etchant is met in acid baths. Clusters and etchants are crossed systematically, so this needn't be a workable etch, and one step's rate isn't a film's etch rate.", "cluster_smiles": "[CH3][Sn]([OH])([OH])[O:2][Sn:1]([CH3])([CH3])[OH]", "etchant_smiles": "[OH3+:3]", "numbered_atoms": "1 is the centre, 2 leaves it, and 3 or an atom like it attacks. Protons on N, O, S and halogens are free to move, so the names are of the starting forms.", "total_charge": 1, "method": {"search": "A learned potential (OrbMol-v2), with a correction for the solvent that we fitted to DFT, searched at random for the complexes, intermediates and saddles, with protons passing directly or by way of the other molecules. It kept only paths on which the named etchant breaks the named bond, though a water may bind the centre too, and which leave the cluster's other bonds whole. So an attack by another of the molecules, on another bond or on a capping group may be faster. It also left out structures with a further bridge to a metal, which can be much lower. Most of that search ran on a quicker network that we taught to copy the potential, which then refined the lowest. A second search tried more of the waters on each metal, and other ways of sharing them and their protons, at the minima and saddles of the likelier paths, and a third did so again at those that then seemed to decide the barrier. DFT converged those that seemed clearly lower, and ωB97M-V chose among them. B3LYP-D4 binds each of a metal's ligands about 10 kJ/mol more weakly than ωB97M-V. That, and its liking for H₃O⁺, were then allowed for in choosing those forms, the paths and the side wells. All structures are closed shells, so no path by way of radicals, or of the solid's own electrons and holes, was searched.", "structures_and_vibrations": "B3LYP-D4 in PySCF, in a C-PCM continuum of water with SMD's radii (but at least 2 Å for metals), then converged the lowest candidates, followed each saddle downhill to both its ends by relaxations in short steps, and gave the vibrations, by differences of its forces. Its basis is def2-SVP on H to F, and def2-TZVP on heavier atoms without the main groups' f functions, with diffuse functions on N, chalcogens and halogens. Every structure, vibration and energy here is from DFT or beyond. ", "energies": "Final energies are single points by PySCF, in the def2-TZVPD basis with density fitting, in SMD's continuum of water at 25 °C, with SMD18's radii for Br and I and at least 2 Å for each metal. Elements past Kr have def2's scalar-relativistic core potentials, and there is no other relativity, no spin–orbit coupling and no counterpoise correction. The second continuum is C-PCM, with 1.2 times the van der Waals radii (1.32 Å for H, and at least 2.4 Å for metals) and no surface tensions. The values in a vacuum are on the same structures. There most ions with two or more negative charges don't bind their last electrons, which only the basis holds in. CCSD(T) is a composite estimate of its basis limit in a vacuum, with ωB97M-V's solvation energy added: Hartree–Fock in quadruple zeta, MP2's correlation extrapolated from triple and quadruple zeta (both by PySCF), and Psi4's DLPNO-CCSD(T) less its local MP2 in triple zeta, with its normal cut-offs, but for a tight one on pairs and looser ones on triples. The bases are jun-cc-pV(n+d)Z for H, B to F and Al to Cl, cc-pwCVnZ for the d block, and aug-cc-pwCVnZ less its highest diffuse shell for the heavier p block, with core potentials from Cu on. The d block's outer cores and the heavier p block's d shells are correlated, and other cores are frozen. On 14 small reactions of ours, the local approximation was 0.014 eV (0.6% of their mean size) from canonical CCSD(T) on average, and at most 0.04 eV (3%), and bound every complex a little too weakly.", "charges_and_bond_orders": "Charges, Wiberg's bond orders (both in intrinsic atomic orbitals) and frontier levels are ωB97M-V's in SMD. Atoms are numbered by their lines in that point's own structure, and angles are in degrees.", "free_energies": "A free energy adds to each method's energy the zero-point and thermal terms of a rigid rotor and harmonic oscillator, with Grimme's free-rotor entropy for soft modes, at 1 mol/L. Each state is the lowest arrangement that was found for it, with no symmetry number or entropy of conformers, so values are for one bond. Changes of conformer and of hydrogen bonds, the moves of protons away from an intermediate's centre or within the reactants' and products' complexes, and a metal's uptake of water are all taken to be fast.", "barriers_and_rates": "The barrier is the largest rise in free energy along the path, from the separate reactants, their complex, or any intermediate that is reached before that rise's top. B3LYP-D4, with estimated thermal terms, judges which minima off the path are so reached. But where such a minimum seemed deep enough to raise the barrier, and its way in lay within about 30 kJ/mol of that top, ωB97M-V at 25 °C settles it for all methods. Every method's barrier is along the path that is lowest by ωB97M-V, which needn't be its own lowest. Rates are Eyring's, with no tunnelling or recrossing. The continuum is that of pure water at 25 °C at every temperature, which is a rough stand-in for a hot or concentrated bath, and its own entropy is counted in the energy. Bringing molecules together costs a gas's entropy here, so a barrier from the separate reactants probably grows too fast with temperature, by roughly 15 kJ/mol in 100 K, and these rates give no reliable activation energy."}, "known_errors": "These calculations missed their check against measurements, in every method. On 31 measured rates of molecules in water, ωB97M-V's barriers are 13 kJ/mol (17%) off on average, which is over a hundredfold in rate. It orders 49 of 53 clearly different pairs of molecules' rates rightly, but its differences are about as far off as the measured ones are large. Against 19 etch rates of Si, Ge and their compounds, each taken as one site's barrier, it's 27 kJ/mol (30%) off, and orders only 16 of 21 clear pairs rightly, so it doesn't predict selectivities. Its 22 activation energies are 30 kJ/mol (51%) too low on average. No molecule tested an oxidation, fluoride's attack on Si, or any bond of Si or Ge but Si–O, and nothing tested HfO₂, ZrO₂, a low-k film or any III–V compound but AlN. For metals, ωB97M-V's barriers are 15 kJ/mol (29%) too low on average for eight exchanges on dissolved Al and Ga. Against nine etch rates of metals' oxides they are 44 (54%) too low, and order only 8 of 14 clear pairs rightly. Water's own path also runs in such a bath, so a barrier above water's doesn't mean that this etchant slows the step. In our own tests, three new searches in place of the one, with an earlier and less thorough way of following them up, moved 102 barriers by 4 kJ/mol (6%) on average, 13 of them by over 10, and by at most 26. Converging and vibrating the structures again in a triple-zeta basis on every atom moved 21 smaller cases' barriers by 1.2 kJ/mol (1.4%) on average, and by at most 4. The forces leave out the grid's response. Adding it, on a finer grid, moved 34 structures' free energies by 0.3 kJ/mol on average (0.4% of a typical barrier), and by at most 3.", "separate_reactants": {"about": "The zero of every level is the cluster alone at 1 mol/L, and the etchant together with its waters at 1 mol/L, each in the continuum. Its metal has taken up no more water there, so the other levels include any that it then binds.", "cluster": {"centre": "Sn2", "centre's_charge": 1.76, "centre's_neighbours": [{"atoms": "Sn2–O5", "group": "O(Sn), which leaves", "length_ang": 2.024, "bond_order": 0.64, "charge": -1.06, "hydrogen_bonds_accepted": 0}, {"atoms": "Sn2–C1", "group": "CH₃", "length_ang": 2.133, "bond_order": 0.83, "charge": -0.88, "angle_from_the_leaving_atom": 107}, {"atoms": "Sn2–C3", "group": "CH₃", "length_ang": 2.133, "bond_order": 0.84, "charge": -0.88, "angle_from_the_leaving_atom": 106}, {"atoms": "Sn2–O4", "group": "OH", "length_ang": 2.053, "bond_order": 0.6, "charge": -0.93, "hydrogen_bonds_accepted": 1, "angle_from_the_leaving_atom": 100}], "highest_filled_eV": -9.97, "lowest_empty_eV": 0.33}, "etchant_with_its_waters": {"molecules": "H₃O⁺ + 3 H₂O", "highest_filled_eV": -12.24, "imaginary_modes_counted_as_real_per_cm": ["30i"]}}, "mechanism": "hydrolysis, in which the metal's uptake of water isn't counted as a step of its own", "lowest_path_found": [{"point": "the reactants' complex", "molecules": "Sn₂C₃H₁₅O₅⁺ + 3 H₂O", "free_energy_at_25_C_kJ_per_mol": {"ωB97M-V": -31.2, "PBE0-D3(BJ)": -31.2, "r²SCAN-D4": -33.3, "LC-ωPBE-D3(BJ)": -27.7, "ωB97M-V in C-PCM": -42.3}, "energy_without_thermal_terms_by_ωB97M-V_kJ_per_mol": -106.9, "centre": "Sn6", "centre's_charge": 1.72, "centre's_neighbours": [{"atoms": "Sn6–O5", "group": "O(Sn), which leaves", "length_ang": 2.026, "bond_order": 0.62, "charge": -1.0, "hydrogen_bonds_accepted": 1}, {"atoms": "Sn6–C7", "group": "CH₃", "length_ang": 2.123, "bond_order": 0.86, "charge": -0.85, "angle_from_the_leaving_atom": 109}, {"atoms": "Sn6–C8", "group": "CH₃", "length_ang": 2.127, "bond_order": 0.85, "charge": -0.86, "angle_from_the_leaving_atom": 113}, {"atoms": "Sn6–O9", "group": "OH₂", "length_ang": 2.247, "bond_order": 0.34, "charge": -0.75, "hydrogen_bonds_accepted": 0, "angle_from_the_leaving_atom": 88}, {"atoms": "Sn6–O11", "group": "OH₂", "length_ang": 2.39, "bond_order": 0.24, "charge": -0.74, "hydrogen_bonds_accepted": 0, "angle_from_the_leaving_atom": 85}]}, {"point": "held point 1", "what": "No lower saddle was found for this part, in which Sn6–O5 breaks. In its place this is the structure relaxed with O5–Sn6 held apart, from which DFT falls to the bonded side when it's let go.", "force_left_on_that_bond_eV_per_ang": 0.04, "free_energy_at_25_C_kJ_per_mol": {"ωB97M-V": 0.3, "PBE0-D3(BJ)": 3.9, "r²SCAN-D4": 1.4, "LC-ωPBE-D3(BJ)": 5.3, "ωB97M-V in C-PCM": -1.5}, "energy_without_thermal_terms_by_ωB97M-V_kJ_per_mol": -68.3, "centre": "Sn6", "centre's_charge": 1.74, "centre's_neighbours": [{"atoms": "Sn6–O5", "group": "OH(Sn), which leaves", "length_ang": 3.649, "bond_order": 0, "charge": -0.93, "hydrogen_bonds_accepted": 0}, {"atoms": "Sn6–C7", "group": "CH₃", "length_ang": 2.122, "bond_order": 0.86, "charge": -0.86, "angle_from_the_leaving_atom": 71}, {"atoms": "Sn6–C8", "group": "CH₃", "length_ang": 2.123, "bond_order": 0.86, "charge": -0.85, "angle_from_the_leaving_atom": 70}, {"atoms": "Sn6–O9", "group": "OH₂", "length_ang": 2.418, "bond_order": 0.22, "charge": -0.72, "hydrogen_bonds_accepted": 0, "angle_from_the_leaving_atom": 107}, {"atoms": "Sn6–O11", "group": "OH₂", "length_ang": 2.264, "bond_order": 0.32, "charge": -0.72, "hydrogen_bonds_accepted": 1, "angle_from_the_leaving_atom": 82}, {"atoms": "Sn6–O13", "group": "OH", "length_ang": 2.039, "bond_order": 0.62, "charge": -0.9, "hydrogen_bonds_accepted": 1, "angle_from_the_leaving_atom": 170}]}, {"point": "the products' complex", "molecules": "SnCH₈O₄ + SnC₂H₁₁O₃⁺ + H₂O", "free_energy_at_25_C_kJ_per_mol": {"ωB97M-V": -24.7, "PBE0-D3(BJ)": -18.2, "r²SCAN-D4": -29.2, "LC-ωPBE-D3(BJ)": -20.0, "ωB97M-V in C-PCM": -37.6}, "energy_without_thermal_terms_by_ωB97M-V_kJ_per_mol": -100.6, "centre": "Sn6", "centre's_charge": 1.76, "centre's_neighbours": [{"atoms": "Sn6–O5", "group": "OH(Sn), which leaves", "length_ang": 3.909, "bond_order": 0, "charge": -0.88, "hydrogen_bonds_accepted": 1}, {"atoms": "Sn6–C7", "group": "CH₃", "length_ang": 2.127, "bond_order": 0.85, "charge": -0.86}, {"atoms": "Sn6–C8", "group": "CH₃", "length_ang": 2.125, "bond_order": 0.86, "charge": -0.87}, {"atoms": "Sn6–O10", "group": "OH₂", "length_ang": 2.318, "bond_order": 0.28, "charge": -0.74, "hydrogen_bonds_accepted": 0}, {"atoms": "Sn6–O11", "group": "OH₂", "length_ang": 2.267, "bond_order": 0.32, "charge": -0.74, "hydrogen_bonds_accepted": 0}, {"atoms": "Sn6–O12", "group": "OH", "length_ang": 2.046, "bond_order": 0.58, "charge": -0.87, "hydrogen_bonds_accepted": 1}]}], "barrier": {"at_25_C_kJ_per_mol": {"ωB97M-V": 31.6, "PBE0-D3(BJ)": 35.1, "r²SCAN-D4": 34.8, "LC-ωPBE-D3(BJ)": 33.0, "ωB97M-V in C-PCM": 40.7}, "range_over_the_methods_kJ_per_mol": 9.1, "that_range_as_percent_of_ωB97M-V's_barrier": 29, "by_ωB97M-V_it_runs": "from the reactants' complex to held point 1", "its_parts_by_ωB97M-V_kJ_per_mol": {"energy_in_a_vacuum": 69.8, "the_continuum": -31.3, "zero_point_energy": -4.9, "thermal_enthalpy": 0.7, "minus_T_times_entropy": -2.7}, "the_same_rise_by_the_structures'_B3LYP-D4_kJ_per_mol": 42.9}, "rates": [{"celsius": 25, "barrier_by_ωB97M-V_kJ_per_mol": 31.6, "log10_of_the_rate_per_second_with_1_mol_per_L_of_etchant": {"ωB97M-V": 7.3, "PBE0-D3(BJ)": 6.6, "r²SCAN-D4": 6.7, "LC-ωPBE-D3(BJ)": 7.0, "ωB97M-V in C-PCM": 5.7}}, {"celsius": 80, "barrier_by_ωB97M-V_kJ_per_mol": 31.2, "log10_of_the_rate_per_second_with_1_mol_per_L_of_etchant": {"ωB97M-V": 8.3, "PBE0-D3(BJ)": 7.7, "r²SCAN-D4": 7.8, "LC-ωPBE-D3(BJ)": 8.0, "ωB97M-V in C-PCM": 6.9}}, {"celsius": 160, "barrier_by_ωB97M-V_kJ_per_mol": 30.7, "log10_of_the_rate_per_second_with_1_mol_per_L_of_etchant": {"ωB97M-V": 9.3, "PBE0-D3(BJ)": 8.8, "r²SCAN-D4": 8.9, "LC-ωPBE-D3(BJ)": 9.1, "ωB97M-V in C-PCM": 8.1}}], "net_reaction": {"about": "That bond's reaction with the neutral reagent, between separate molecules in the continuum with no explicit water, each at 1 mol/L but for water, which is pure. Against eight measured equilibria, ωB97M-V's net reactions are 28 kJ/mol (109%) too favourable for the four in which HF replaces a borate's OH, and 6 (47%) off on average for the rest.", "smiles": "O + [CH3][Sn]([CH3])([OH])[O][Sn]([CH3])([OH])[OH] >> [CH3][Sn]([CH3])([OH])[OH] + [CH3][Sn]([OH])([OH])[OH]", "free_energy_at_25_C_kJ_per_mol": {"ωB97M-V": -6.6, "PBE0-D3(BJ)": -5.0, "r²SCAN-D4": -4.5, "LC-ωPBE-D3(BJ)": -5.6, "CCSD(T)": -1.6, "ωB97M-V in C-PCM": -3.3}, "energy_without_thermal_terms_by_ωB97M-V_kJ_per_mol": 23.7}, "starts_in_the_search": 11731, "doubts": ["Some of these results are doubtful; see the notes after them."], "series": ["Sn(OH)–OSn(OH)₂CH₃, with OH or CH₃ on the centre, in which what changes is the number of CH₃ groups on the centre", "Sn(CH₃)₂(OH)–OSn(OH)₂CH₃ with each etchant"], "structures_ang": {"the separate cluster": ["C -0.303 2.762 0.240", "Sn -0.181 1.113 -1.106", "C -0.984 0.934 -3.074", "O 1.833 0.722 -1.176", "O -0.809 -0.524 -0.095", "Sn 0.174 -1.406 1.383", "C -0.379 -3.389 1.895", "O -0.074 -0.210 2.993", "O 2.107 -1.168 0.878", "H 0.204 2.470 1.172", "H 0.192 3.637 -0.204", "H -1.360 2.987 0.442", "H -2.081 0.984 -3.017", "H -0.669 -0.034 -3.487", "H -0.601 1.756 -3.695", "H 2.083 0.279 -2.002", "H 0.272 -3.721 2.714", "H -1.430 -3.380 2.215", "H -0.246 -4.025 1.010", "H 0.105 0.718 2.768", "H 2.148 -0.506 0.146"], "the reactants' complex": ["C 0.813 -3.591 1.509", "Sn -0.104 -1.676 1.488", "O -2.098 -1.594 1.188", "O 0.096 -0.513 3.137", "O 0.487 -0.370 0.132", "Sn 0.093 1.614 0.029", "C 1.695 2.605 -0.952", "C -1.683 2.167 1.061", "O -1.029 1.208 -1.875", "O 0.640 0.245 -3.713", "O 1.172 1.724 2.159", "O -2.867 -0.602 -1.220", "O 1.932 -1.287 -1.891", "H 0.316 -4.192 2.282", "H 0.677 -4.033 0.514", "H 1.877 -3.448 1.739", "H -2.552 -2.416 1.436", "H 0.465 -0.985 3.902", "H 1.277 3.310 -1.683", "H 2.296 1.840 -1.462", "H 2.301 3.137 -0.207", "H -2.490 2.316 0.331", "H -1.936 1.348 1.748", "H -1.496 3.091 1.625", "H -1.744 0.531 -1.692", "H -3.739 -0.200 -1.090", "H 1.170 -0.360 -3.128", "H 0.225 -0.332 -4.372", "H 2.138 1.644 2.107", "H 0.861 0.922 2.670", "H -0.454 0.837 -2.608", "H -2.614 -0.968 -0.331", "H 2.851 -1.020 -1.738", "H 1.424 -0.952 -1.097"], "held point 1": ["C 3.585 -1.407 -3.216", "Sn 2.063 -0.609 -1.967", "O 1.696 1.369 -2.204", "O 2.423 -0.852 -0.024", "O 0.207 -1.362 -2.099", "Sn -1.554 -0.176 0.869", "C -0.946 -2.187 1.169", "C -1.897 1.161 -0.743", "O -3.862 -0.860 0.650", "O 1.203 2.784 0.017", "O 0.486 0.668 1.372", "O 0.098 1.046 4.001", "O -2.201 0.503 2.679", "H 4.514 -0.861 -3.004", "H 3.693 -2.474 -2.977", "H 3.276 -1.267 -4.260", "H 2.347 1.795 -2.786", "H 1.766 -0.378 0.531", "H -1.460 -2.826 0.440", "H 0.141 -2.252 1.037", "H -1.229 -2.471 2.192", "H -2.611 0.700 -1.437", "H -2.310 2.091 -0.327", "H -0.941 1.356 -1.244", "H -4.066 -1.328 -0.177", "H -0.828 0.847 3.703", "H 1.389 2.318 -0.844", "H 0.559 0.821 2.353", "H -0.165 -1.247 -2.988", "H 0.716 1.537 0.908", "H -4.165 -1.451 1.360", "H 0.471 3.390 -0.171", "H 0.343 0.319 4.593", "H -2.744 1.304 2.595"], "the products' complex": ["C 0.016 -4.471 -0.613", "Sn -0.046 -2.578 0.351", "O -1.699 -1.400 0.325", "O -0.297 -3.116 2.321", "O 1.690 -1.573 0.733", "Sn 0.562 2.107 0.051", "C -0.090 1.288 1.902", "C 1.547 3.923 -0.448", "O 0.187 -1.544 -1.674", "O -1.557 2.902 -0.448", "O 2.423 0.815 0.121", "O 0.226 1.014 -1.646", "O -3.003 0.721 -0.706", "H 0.933 -4.523 -1.216", "H 0.012 -5.254 0.156", "H -0.868 -4.558 -1.259", "H -2.164 -1.497 1.171", "H -0.346 -2.342 2.904", "H -0.669 0.381 1.689", "H -0.717 2.036 2.407", "H 0.792 1.049 2.510", "H 1.695 3.945 -1.537", "H 0.916 4.766 -0.133", "H 2.515 3.957 0.069", "H 0.208 -0.522 -1.652", "H -1.942 3.476 0.234", "H -2.174 2.108 -0.539", "H 1.977 -1.747 1.644", "H -2.472 -0.060 -0.391", "H 2.162 -0.151 0.328", "H 0.983 -1.821 -2.156", "H -0.526 1.345 -2.161", "H -3.212 0.533 -1.633", "H 2.938 0.793 -0.703"]}, "notes_on_the_results": {"doubts": ["The highest point of the climb is held point 1, and no saddle, so the barrier is only a rough one."]}, "run_times": ["search by a learned potential (OrbMol-v2) plus a model of solvation (34 atoms): 1,405 s on 32 vCPUs (AMD EPYC).", "convergence of saddles, with the descents to their ends, by B3LYP-D4 in C-PCM water, in PySCF (34 atoms): 1,164 s on 16 vCPUs (Intel Xeon).", "relaxation of the lowest candidates by B3LYP-D4 in C-PCM water, in PySCF, 3 runs (34 atoms): 131 to 802 s each on 16 vCPUs (AMD EPYC).", "search by a learned potential (OrbMol-v2) plus a model of solvation, 8 runs (11 to 34 atoms): 76 to 1,265 s each on 16 vCPUs (AMD EPYC, Intel Xeon).", "vibrations by B3LYP-D4 in C-PCM water, in PySCF, 4 runs (34 atoms): 996 to 1,519 s each on 32 vCPUs (AMD EPYC, Intel Xeon).", "def2-TZVPD single points in PySCF, in four functionals in SMD water, and in ωB97M-V also in C-PCM and a vacuum, 4 runs (34 atoms): 1,062 to 1,305 s each on 8 vCPUs (AMD EPYC).", "relaxation of the lowest candidates by B3LYP-D4 in C-PCM water, in PySCF (21 atoms): 451 s on 8 vCPUs (AMD EPYC).", "vibrations by B3LYP-D4 in C-PCM water, in PySCF (21 atoms): 457 s on 16 vCPUs (AMD EPYC).", "relaxation of the lowest candidates by B3LYP-D4 in C-PCM water, in PySCF, 4 runs (3 to 13 atoms): 17 to 130 s each on 4 vCPUs (AMD EPYC).", "vibrations by B3LYP-D4 in C-PCM water, in PySCF, 4 runs (3 to 13 atoms): 7 to 258 s each on 4 vCPUs (AMD EPYC, Intel Xeon).", "search by a learned potential (OrbMol-v2) plus a model of solvation (3 atoms): 10 s on 4 vCPUs (AMD EPYC).", "def2-TZVPD single points in PySCF, in four functionals in SMD water, and in ωB97M-V also in C-PCM and a vacuum, 5 runs (3 to 21 atoms): 18 to 450 s each on 4 vCPUs (AMD EPYC, Intel Xeon)."]}